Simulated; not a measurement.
{"formula": "BiCoPaO5", "space_group": "C2/c", "property": "orbital make-up of the electronic states", "method": {"name": "r²SCAN+U (U = 2.3 eV on Co), with Löwdin's projections of the states", "program": "our DFT code", "known_error": "In our tests on eleven compounds of Cr to Ni, VASP's U, which acts on other orbitals than our DFT code's, gave the d states 1 to 9 points more of the valence edge, in one made the lowest empty state another band's, and moved the d states' centre up by up to 0.4 eV and the anion's p down by up to 0.6 in the five where those were compared, while another choice of orbitals often changes a share by 10 to 60% of itself."}, "notes": ["Our DFT code projects the states on free atoms' orbitals, made orthogonal by Löwdin's method, and our own script averages over energy, so counts and shares are approximate.", "A shell's centre is the mean energy of the middle 80% of its filled states, over all its element's atoms, and its marks are the means around their 10% and 90% points. Its count includes its share of the bonds, so a formally empty shell has one too.", "What a shell has below the lowest energy that is counted, as in the 2s bands of N, O and F, is left out, so its count can be short.", "Energies are from the valence-band top, and states are counted down to −12 eV, or −17 for Bi 6s. A shell may have gaps between its marks, so its centre is a mean and needn't be a level. Weight in a distant band can pull a mark far out, and the centre too.", "The U lowers the filled states of the shell that it acts on and raises the empty ones, so these figures depend on its size.", "In reality the 5f states of Pa are much changed by spin–orbit coupling and by correlation, which are left out, so their figures are only a rough guide.", "The shares of the highest filled and the lowest empty state are means over any states that are degenerate with them. Those within 0.3 eV can differ, since a flatter band nearby can outweigh that state.", "The rest of the states lies in shells that aren't named, such as most elements' outer s, or in no orbital, as between the atoms. Most metals' empty p shells aren't projected on, so their neighbours' counts and shares take in part of that weight.", "The d shell of Pa is wide enough to take in part of the neighbours' states, so its weight in the filled states can be too high.", "These states are calculated without spin–orbit coupling, which would split Bi 6p.", "The remaining notes are on the crystal's structure and ground state.", "Few compounds of Pa have been made, so a missing competing phase is likelier than usual.", "In our tests on oxides, the gap in r²SCAN with a U missed measured ones by 0.5 eV on average, and was about as often too wide as too narrow.", "With spin–orbit coupling a gap in r²SCAN+U is usually too narrow, so it needn't be nearer the real one than the gap without.", "r²SCAN+U can choose the wrong magnetic order, or give one to a crystal that really has none."], "caution": "The crystal's structure or ground state is in some doubt; see the notes after the results.", "values": {"filled_shells": {"Bi 6s": {"electrons_per_atom": 1.8, "centre_eV": -8.84, "lower_mark_eV": -10.2, "upper_mark_eV": -1.7}, "Bi 6p": {"electrons_per_atom": 1.2, "centre_eV": -3.95, "lower_mark_eV": -5.2, "upper_mark_eV": -1.6}, "Co 3d": {"electrons_per_atom": 7.2, "centre_eV": -2.55, "lower_mark_eV": -5.0, "upper_mark_eV": -0.2}, "Pa 6d": {"electrons_per_atom": 1.6, "centre_eV": -3.77, "lower_mark_eV": -5.5, "upper_mark_eV": -1.7}, "Pa 5f": {"electrons_per_atom": 1.5, "centre_eV": -2.23, "lower_mark_eV": -4.1, "upper_mark_eV": -0.7}, "O 2p": {"electrons_per_atom": 4.8, "centre_eV": -2.79, "lower_mark_eV": -4.8, "upper_mark_eV": -1.0}}, "shares_within_0.3_eV_of_the_valence_band_top_percent": {"Co 3d": 63, "O 2p": 27, "Pa 5f": 4, "Bi 6p": 1, "Pa 6d": 1, "Bi 6s": 1, "the rest": 2}, "shares_within_0.3_eV_of_the_conduction_band_bottom_percent": {"Bi 6p": 64, "Pa 5f": 14, "O 2p": 13, "Pa 6d": 1, "Co 3d": 1, "the rest": 6}, "shares_of_the_highest_filled_state_percent": {"Co 3d": 60, "O 2p": 28, "Pa 5f": 5, "Bi 6s": 2, "Pa 6d": 1, "Bi 6p": 1, "the rest": 2}, "shares_of_the_lowest_empty_state_percent": {"Bi 6p": 65, "Pa 5f": 18, "O 2p": 13, "Co 3d": 1, "the rest": 3}}, "structure": {"cell": {"a": 6.903, "b": 9.861, "c": 7.783, "beta": 111.52}, "sites": [["Bi", "4e", 0, 0.3682, 0.25], ["Co", "4e", 0, 0.6892, 0.25], ["Pa", "4a", 0, 0, 0], ["O", "4e", 0, 0.0968, 0.25], ["O", "8f", 0.1365, 0.1819, 0.6449], ["O", "8f", 0.1611, 0.4528, 0.9241]], "relaxed_in": "r²SCAN+U (U = 2.3 eV on Co)", "starting_structure": "a calculated one from the Alexandria database"}, "ground_state": {"method": "r²SCAN+U", "program": "our DFT code", "energy_above_hull_meV_per_atom": 164, "magnetic_order": "antiferromagnetic"}, "notes_on_the_results": {"notes": ["The remaining notes are on the crystal's structure and ground state.", "The electrons with a U may settle in several states, and this is the lowest that a search found in this cell.", "The ground state's band edges weren't searched for again with spin–orbit coupling, so its gap with that may be too wide."]}, "run_times": {"this_property": ["Our DFT code, r²SCAN+U single point with density of states (32 atoms, 48 k-points, 432-point k-mesh for the density of states, spin-polarised): 6.2 min on 16 vCPUs (Intel Xeon)."]}}